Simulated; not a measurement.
{"formula": "Ta6NbW", "space_group": "Cmmm", "property": "orbital make-up of the electronic states", "method": {"name": "r²SCAN, with Löwdin's projections of the states", "program": "our DFT code", "known_error": "In our tests on 61 crystals, our DFT code and VASP agreed within 0.05 eV on a centre and 1 point on a share nine times in ten, but another choice of orbitals often changes a share by 10 to 60% of itself, and typically moves a centre by 0.1 eV, or by 0.3 for an early metal's d and 0.7 for a metal's p."}, "notes": ["Our DFT code projects the states on free atoms' orbitals, made orthogonal by Löwdin's method, and our own script averages over energy, so counts and shares are approximate.", "A shell's centre is the mean energy of the middle 80% of its filled states, over all its element's atoms, and its marks are the means around their 10% and 90% points. Its count includes its share of the bonds, so a formally empty shell has one too.", "Energies are from the Fermi level, and states are counted down to −17 eV. A shell may have gaps between its marks, so its centre is a mean and needn't be a level. Weight in a distant band can pull a mark far out, and the centre too.", "Densities of states are of both spins, and are converged to about 5%, except beside narrow peaks and in dips. Those at the Fermi level are averaged over about 0.1 eV, so beside a steep edge they take in its tail.", "The rest of the states lies in shells that aren't named, such as most elements' outer s, or in no orbital, as between the atoms. Most metals' empty p shells aren't projected on, so their neighbours' counts and shares take in part of that weight.", "These states are calculated without spin–orbit coupling, which would split Ta 5d and W 5d."], "structure": {"cell": {"a": 6.578, "b": 9.286, "c": 4.642}, "sites": [["Ta", "4e", 0.25, 0.25, 0], ["Ta", "4h", 0.2551, 0, 0.5], ["Ta", "4j", 0, 0.2487, 0.5], ["Nb", "2a", 0, 0, 0], ["W", "2b", 0.5, 0, 0]], "relaxed_in": "r²SCAN", "starting_structure": "a calculated one from the Alexandria database"}, "values": {"filled_shells": {"Ta 5d": {"electrons_per_atom": 4.0, "centre_eV": -1.78, "lower_mark_eV": -3.8, "upper_mark_eV": -0.3}, "Nb 4d": {"electrons_per_atom": 4.3, "centre_eV": -1.75, "lower_mark_eV": -3.9, "upper_mark_eV": -0.3}, "W 5d": {"electrons_per_atom": 5.0, "centre_eV": -1.92, "lower_mark_eV": -3.8, "upper_mark_eV": -0.5}}, "states_at_the_fermi_level_per_eV_per_atom": 1.15, "mean_states_per_eV_per_atom_in_ranges_from_the_fermi_level": {"−1.5 to 0 eV": 1.41, "−0.3 to 0 eV": 1.37, "0 to 0.3 eV": 0.96, "0 to 1.5 eV": 0.55}, "shares_at_the_fermi_level_percent": {"Ta 5d": 66, "Nb 4d": 11, "W 5d": 8, "the rest": 15}, "states_at_the_fermi_level_per_eV_per_atom_of_its_element": {"Ta 5d": 1.01, "Nb 4d": 1.04, "W 5d": 0.7}}, "ground_state": {"method": "r²SCAN", "program": "our DFT code", "energy_above_hull_meV_per_atom": 20, "magnetic_order": "none"}, "notes_on_the_results": {"notes": ["Within 1.5 eV of the Fermi level the density of states, per eV and atom and averaged over about 0.1 eV, is highest (1.80) at the lower end of that range. Within 1.5 eV of the Fermi level it is lowest (0.26) at +1.00 eV."]}, "run_times": {"this_property": ["Our DFT code, r²SCAN single point with density of states (8 atoms, 392 k-points, 2,016-point k-mesh for the density of states): 18 s on 16 vCPUs (AMD EPYC)."]}}